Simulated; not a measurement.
{"formula": "Mg6Zn6In", "space_group": "Immm", "property": "relaxed structure and formation energy", "method": {"name": "r²SCAN", "program": "dft", "known_error": "On alloys and other crystals with few anions or none in our tests, it missed measured formation enthalpies by 0.05 eV per atom and volumes by 1.5% on average. Its competing phases and elements may have used any of our builds. Put on one zero, their energies agreed within 0.13 meV per atom in nine of ten, but about one magnetic run in fifty ended in another state."}, "notes": ["A learned potential took the relaxation's first steps, and DFT finished it. No distortion of lower symmetry was looked for, except any that an order of spins or orbitals brings, so the crystal may be unstable against one.", "The hull is built from a list of measured and predicted phases of these elements, in the same method. Most of those were relaxed by a learned potential and then loosely by DFT, which in a few left the potential's cell as it was.", "The states at the Fermi level are averaged over about 0.1 eV.", "A label such as Mg1 counts that element's sites, in the structure's order.", "The formation energy is relative to hcp Mg, hcp Zn and tetragonal In.", "Our list of phases has no other structure of this formula, so none was compared."], "structure": {"cell": {"a": 5.268, "b": 9.194, "c": 9.955}, "sites": [["Mg", "4g", 0, 0.3389, 0], ["Mg", "4h", 0, 0.3267, 0.5], ["Mg", "4i", 0, 0, 0.3488], ["Zn", "4j", 0.5, 0, 0.2467], ["Zn", "8k", 0.25, 0.25, 0.25], ["In", "2a", 0, 0, 0]], "relaxed_in": "r²SCAN", "before_relaxation": {"source": "a calculated one from the Alexandria database", "space_group": "Immm", "cell": {"a": 5.616, "b": 9.14, "c": 9.739}, "sites": [["Mg", "4g", 0, 0.3354, 0], ["Mg", "4h", 0, 0.3222, 0.5], ["Mg", "4i", 0, 0, 0.3432], ["Zn", "4j", 0.5, 0, 0.2483], ["Zn", "8k", 0.25, 0.25, 0.25], ["In", "2a", 0, 0, 0]]}}, "values": {"formation_energy_eV_per_atom": -0.049, "energy_above_hull_meV_per_atom": 99, "cohesive_energy_eV_per_atom": 1.7, "band_gap_eV": 0.0, "states_at_fermi_level_per_eV_per_atom": 0.38, "unenhanced_sommerfeld_coefficient_mJ_per_K2_per_mol_of_atoms": 0.89, "density_g_per_cm3": 4.5, "volume_Å3_per_atom": 18.54, "magnetic_order": "none", "dimensions_of_bonding": 3, "is_polar": false, "nearest_neighbours_Å": {"Zn–Zn": 2.63, "Mg–Zn": 2.82, "Mg–In": 3.08}, "neighbours": {"Mg1": "6 Zn (2 at 2.92 and 4 at 2.93 Å), 7 Mg (1 at 2.96, 2 at 3.04 and 4 at 3.38 Å) and 1 In at 3.12 Å", "Mg2": "6 Zn (4 at 2.90 and 2 at 2.93 Å), 5 Mg (2 at 3.04, 1 at 3.19 and 2 at 3.36 Å) and 2 In at 3.08 Å", "Mg3": "6 Zn (2 at 2.82 and 4 at 2.83 Å), 7 Mg (1 at 3.01, 2 at 3.36 and 4 at 3.38 Å) and 1 In at 3.47 Å", "Zn1": "4 Zn at 2.65 Å and 6 Mg (2 at 2.82, 2 at 2.92 and 2 at 2.93 Å)", "Zn2": "4 Zn (2 at 2.63 and 2 at 2.65 Å) and 6 Mg (2 at 2.83, 2 at 2.90 and 2 at 2.93 Å)", "In": "8 Mg (4 at 3.08, 2 at 3.12 and 2 at 3.47 Å)"}, "shortest_distances_of_other_pairs_Å": {"Zn–In": 3.6}, "lowest_mixture_of_other_formulas": [{"formula": "MgZn2", "space_group": "P6_3/mmc", "share_of_atoms": 0.692, "formation_energy_eV_per_atom": -0.165, "structure_is_from": "the Materials Project"}, {"formula": "Mg3In", "space_group": "Pm-3m", "share_of_atoms": 0.308, "formation_energy_eV_per_atom": -0.111, "structure_is_from": "the Materials Project"}], "energy_above_that_mixture_meV_per_atom": 99}, "notes_on_the_results": {"notes": ["No lower state came from starting with parallel spins."]}, "run_times": {"relaxation_and_ground_state": ["The learned potential PET-MAD, first guess at the structure, which DFT may not use (13 atoms): 13 s on 4 vCPUs (AMD EPYC).", "r²SCAN single point, 4 runs (13 atoms): from 19 s (144 k-points, light settings) to 38 s (144 k-points, spin-polarised, light settings) on 4 vCPUs (Intel Xeon), summing to 2.1 min.", "r²SCAN single point (13 atoms, 360 k-points): 7 s on 16 vCPUs (AMD EPYC).", "r²SCAN relaxation (13 atoms, 160 k-points, 6 steps): 13 s on 16 vCPUs (Intel Xeon).", "r²SCAN single point with band energies (13 atoms, 180 k-points, bands at 204 k-points): 9 s on 16 vCPUs (AMD EPYC).", "Together these used 17 vCPU-minutes."]}}